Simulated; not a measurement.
{"formula": "SrCu3Sn4O12", "space_group": "Im-3", "property": "core-level shift in X-ray photoemission", "of": {"line": "O 1s", "reference": "IrO₂, in space group 136"}, "method": {"name": "r²SCAN without spin–orbit coupling, with a core electron taken out of one atom in a supercell of 80 atoms, and the valence electrons relaxed (ΔSCF). Our own script subtracts the reference crystal's result", "program": "VASP 6.6.1, with our DFT code and pydefect 0.10.1 for a charged supercell's images", "known_error": "Our only tests on magnets were ten lines of Fe, Co, Ni, NiO, Co₃Sn₂S₂, CuBi₂O₄ and VN (to which r²SCAN gives moments), of which divalent Cu's lay 1.5 eV below the measured one, and the others from 0.7 below to 0.4 above, while in ionic oxides without moments most lines were about 1 eV too high."}, "notes": ["The spins were started in the crystal's ferromagnetic order. The reference, IrO₂, is calculated with no moments allowed, so any shift includes what the moments themselves do.", "The hole leaves the supercell charged. The screening part includes a correction of +0.40 eV for its periodic images, with the electrons' permittivity of 5.3 that our DFT code gives in PBEsol+U.", "Counted from the valence band's top, as the known error's measurements of such crystals are too, a shift tells as much of that top as of the atom's charge. Counted from the Fermi level, as most spectra are, the line would lie higher by up to that top's real distance from the conduction band. The top is r²SCAN's, whose error differs between kinds of state, so a small shift between two crystals with unlike tops may be the functional's.", "A positive shift is a higher binding energy than the reference's. The initial-state part is from the level's depth in the ground state, and the screening part is positive where the hole is screened less well than in the reference. Satellites, vibrations and surfaces are left out.", "The level's depth is from the crystal's own cell, and the screening part from two runs of the supercell with the same settings, with the hole and without. There the hole's atom is a species of its own, and the others may have softer PAW files.", "The reference was calculated at its measured structure.", "The remaining notes are on the crystal's structure and ground state.", "r²SCAN can choose the wrong magnetic order, or give one to a crystal that really has none."], "caution": "The crystal's structure or ground state is in some doubt; see the notes after the results.", "values": {"binding_energy_from_the_valence_band_top_eV": 528.87, "binding_energy_shift_eV": -1.13, "initial_state_part_eV": -2.47, "screening_part_eV": 1.33, "counted_from": "the valence band's top", "reference_counted_from": "the Fermi level"}, "structure": {"cell": {"a": 7.695}, "sites": [["Sr", "2a", 0, 0, 0], ["Cu", "6b", 0, 0.5, 0.5], ["Sn", "8c", 0.25, 0.25, 0.25], ["O", "24g", 0, 0.1726, 0.3097]], "relaxed_in": "r²SCAN", "starting_structure": "a calculated one from the Materials Project"}, "ground_state": {"method": "r²SCAN", "program": "our DFT code", "energy_above_hull_meV_per_atom": 23, "magnetic_order": "ferromagnetic"}, "notes_on_the_results": {"notes": ["The remaining notes are on the crystal's structure and ground state.", "Without a U, the gap in r²SCAN of a compound with moments on an open d shell can be several times too narrow."]}, "run_times": {"this_property": ["Our DFT code, PBEsol+U DFPT permittivity and Born charges with their ground state (20 atoms, 5×5×5 k-mesh, 6×6×6 k-mesh for the field's response in a reduced basis, spin-polarised): 2.4 min on 16 vCPUs (AMD EPYC).", "pydefect, image-charge correction: 2 s on 4 vCPUs (AMD EPYC).", "Its runs, timed or not, include those on its reference."]}}